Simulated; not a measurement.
{"formula": "C7H4NO4Rh", "space_group": "P2_1/c", "property": "orbital make-up of the electronic states", "method": {"name": "r²SCAN+rVV10, with Löwdin's projections of the states", "program": "our DFT code", "known_error": "In our tests on 61 crystals, our DFT code and VASP agreed within 0.05 eV on a centre and 1 point on a share nine times in ten, but another choice of orbitals often changes a share by 10 to 60% of itself, and typically moves a centre by 0.1 eV, or by 0.3 for an early metal's d and 0.7 for a metal's p."}, "notes": ["Our DFT code projects the states on free atoms' orbitals, made orthogonal by Löwdin's method, and our own script averages over energy, so counts and shares are approximate.", "A shell's centre is the mean energy of the middle 80% of its filled states, over all its element's atoms, and its marks are the means around their 10% and 90% points. Its count includes its share of the bonds, so a formally empty shell has one too.", "What a shell has below the lowest energy that is counted, as in the 2s bands of N, O and F, is left out, so its count can be short.", "Energies are from the valence-band top, and states are counted down to −12 eV. A shell may have gaps between its marks, so its centre is a mean and needn't be a level. Weight in a distant band can pull a mark far out, and the centre too.", "The shares of the highest filled and the lowest empty state are means over any states that are degenerate with them. Those within 0.3 eV can differ, since a flatter band nearby can outweigh that state.", "The rest of the states lies in shells that aren't named, such as most elements' outer s, or in no orbital, as between the atoms. Most metals' empty p shells aren't projected on, so their neighbours' counts and shares take in part of that weight."], "caution": "The crystal's structure or ground state is in some doubt; see the notes after the results.", "values": {"filled_shells": {"N 2p": {"electrons_per_atom": 2.3, "centre_eV": -6.93, "lower_mark_eV": -9.4, "upper_mark_eV": -2.1}, "H 1s": {"electrons_per_atom": 0.6, "centre_eV": -6.82, "lower_mark_eV": -9.9, "upper_mark_eV": -4.8}, "Rh 4d": {"electrons_per_atom": 7.8, "centre_eV": -3.15, "lower_mark_eV": -8.3, "upper_mark_eV": -1.0}, "C 2p": {"electrons_per_atom": 2.5, "centre_eV": -6.25, "lower_mark_eV": -9.6, "upper_mark_eV": -2.2}, "O 2p": {"electrons_per_atom": 4.5, "centre_eV": -6.14, "lower_mark_eV": -9.5, "upper_mark_eV": -2.2}}, "shares_within_0.3_eV_of_the_valence_band_top_percent": {"Rh 4d": 75, "O 2p": 8, "C 2p": 3, "the rest": 14}, "shares_within_0.3_eV_of_the_conduction_band_bottom_percent": {"C 2p": 47, "O 2p": 22, "Rh 4d": 19, "N 2p": 1, "the rest": 11}, "shares_of_the_highest_filled_state_percent": {"Rh 4d": 78, "O 2p": 6, "C 2p": 2, "the rest": 14}, "shares_of_the_lowest_empty_state_percent": {"C 2p": 47, "O 2p": 22, "Rh 4d": 20, "the rest": 11}}, "structure": {"cell": {"a": 3.489, "b": 10.756, "c": 20.53, "beta": 94.38}, "sites": [["N", "4e", 0.2391, 0.0544, 0.266], ["H", "4e", 0.2906, 0.7226, 0.086], ["H", "4e", 0.2985, 0.6115, 0.8148], ["H", "4e", 0.3866, 0.4921, 0.0836], ["H", "4e", 0.4948, 0.1587, 0.8129], ["Rh", "4e", 0.0223, 0.6106, 0.3632], ["C", "4e", 0.1052, 0.7279, 0.4275], ["C", "4e", 0.178, 0.0116, 0.9213], ["C", "4e", 0.2827, 0.1805, 0.2618], ["C", "4e", 0.3522, 0.5128, 0.8197], ["C", "4e", 0.4543, 0.2418, 0.3168], ["C", "4e", 0.4268, 0.6751, 0.1281], ["C", "4e", 0.4787, 0.5462, 0.1263], ["O", "4e", 0.0713, 0.5062, 0.7137], ["O", "4e", 0.1646, 0.2337, 0.2076], ["O", "4e", 0.1548, 0.6946, 0.9657], ["O", "4e", 0.2678, 0.0908, 0.9568]], "relaxed_in": "r²SCAN+rVV10", "starting_structure": "a measured one from the Crystallography Open Database"}, "ground_state": {"method": "r²SCAN+rVV10", "program": "our DFT code", "energy_above_hull_meV_per_atom": 318, "magnetic_order": "none"}, "notes_on_the_results": {"notes": ["The remaining notes are on the crystal's structure and ground state.", "Its volume ends 6% smaller than in the measured structure from which it began. The calculation leaves out thermal and zero-point expansion.", "In our tests on crystals of molecules, so narrow a gap in r²SCAN+rVV10 was typically 25 to 40% narrower than HSE06's."]}, "run_times": {"this_property": ["Our DFT code, r²SCAN+rVV10 single point with density of states (68 atoms, 63 k-points, 288-point k-mesh for the density of states): 6.0 min on 16 vCPUs (Intel Xeon)."]}}